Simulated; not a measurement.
{"material": "amorphous Al₀.₆Zr₀.₄O₁.₇ on 4H-SiC", "family": "amorphous insulators on GaN and silicon carbide", "design": {"channel": "4H-SiC", "host": "Al", "guest": "Zr", "share": 0.4, "nitrogen": 0}, "what": "one periodic stack of amorphous Al₀.₆Zr₀.₄O₁.₇ and 4H-SiC(0001), with two interfaces", "formula": "Al24Zr16C120H24O80Si120", "method": "Quenched from the melt with the learned potential PET-MAD, and partly relaxed in r²SCAN with the channel's inner planes held. The barriers use this stack's line-up, HSE06 edges for the channel, and dielectric-dependent PBE0 edges for the vibrating glass. The channel is two mirrored halves, whose backs are capped with hydrogen and face each other across a gap.", "check_against_measurements": {"summary": "Barriers for holes were compared with 18 photoemission values from three groups, mostly of simple oxides on GaN. A change of insulator within one group's values was 0.63 eV off, against 1.03 eV for predicting no change, but among the metal oxides alone it was hardly better than predicting no change. Barriers for electrons failed the same check (1.6 eV off, no better than no change), and oxynitrides, the interface's own dipole and the other properties are unchecked.", "properties": {"barrier for holes": {"bar": "missed, with an error in a change of 0.63 eV, where 0.5 was allowed and predicting no change gives 1.03", "least_change_taken_as_resolved": "0.65 eV"}}, "failed": {"barrier for electrons": "an error in a change of 1.63 eV, against a bar of 0.50 and 1.60 for predicting no change"}}, "known_limit": "Against 12 measured cases on GaN and SiC, ten of this method's conduction edges were within about 0.8 eV, as often high as low. MgO's was about 3 eV too low, and that of an oxide of Al and Ti 1.5 eV too high. So a change in the barrier for electrons between insulators was no better than predicting none.", "caveats": ["By our own rule, a cell is partly crystallised if its cations' strongest Bragg peak is over half a perfect crystal's. Glassy ones have 0.15 to 0.4 of it, and some lie between.", "The hybrid's gaps of these glasses can miss those of real films by about 2 eV either way. Silica's is 9.9 eV against a measured 8.9 (Afanas'ev and Stesmans, 2000), and MgO's barriers on GaN are 2.3 eV for holes and 0.1 for electrons, against a measured 1.2 and 2.8 (Supardan and colleagues, 2019)."], "against_photoemission": "This very pair wasn't compared. In the check's Al₂O₃ on 4H-SiC, the insulator's conduction edge over the channel's valence edge is 0.82 eV below one group's measured value, and the barrier for holes is 0.71 eV above one group's measured value. This design may miss by another amount.", "quench_ps": 13.8, "partly_crystallised": false, "strongest_bragg_peak_of_the_cations": 0.166, "barriers_ev": {"electrons": 1.278, "holes": 2.222}, "r2scan_gap_at_one_k_point_ev": 2.791, "largest_force_left_ev_angstrom": 0.188, "structure_from_learned_potential": {"lattice_angstrom": [[9.228, 5.328, 0.0], [-9.228, 5.328, 0.0], [0.0, 0.0, 44.151]], "sites_fractional": [["Si", 0.0018, 0.5009, 0.6209], ["Si", 0.1666, 0.8343, 0.6203], ["Si", 0.9953, 0.9978, 0.6209], ["Si", 0.172, 0.3352, 0.6215], ["Si", 0.3316, 0.6654, 0.6192], ["Si", 0.3328, 0.1663, 0.6226], ["Si", 0.5019, 0.4969, 0.6211], ["Si", 0.6646, 0.8301, 0.6199], ["Si", 0.5045, 0.9988, 0.619], ["Si", 0.6656, 0.329, 0.6203], ["Si", 0.8327, 0.6638, 0.6196], ["Si", 0.8313, 0.167, 0.6229], ["C", 0.1658, 0.6671, 0.6059], ["C", 0.335, 0.0007, 0.6077], ["C", 0.1659, 0.1651, 0.6076], ["C", 0.3361, 0.5, 0.6064], ["C", 0.4992, 0.8304, 0.6055], ["C", 0.4991, 0.3298, 0.6066], ["C", 0.667, 0.6645, 0.6064], ["C", 0.8307, 0.0005, 0.607], ["C", 0.6686, 0.1666, 0.6058], ["C", 0.8332, 0.4971, 0.6065], ["C", 0.9989, 0.8326, 0.6064], ["C", 0.0018, 0.3329, 0.6084], ["Si", 0.1661, 0.6667, 0.5634], ["Si", 0.3335, 0.0005, 0.564], ["Si", 0.1666, 0.1666, 0.5643], ["Si", 0.3339, 0.4998, 0.5637], ["Si", 0.5, 0.8328, 0.5631], ["Si", 0.4994, 0.3323, 0.5639], ["Si", 0.6666, 0.6662, 0.5636], ["Si", 0.8328, 0.0006, 0.564], ["Si", 0.6673, 0.1668, 0.5635], ["Si", 0.8333, 0.4994, 0.5637], ["Si", 0.9997, 0.8332, 0.5636], ["Si", 0.0001, 0.333, 0.5645], ["C", 0.1667, 0.5, 0.5495], ["C", 0.3333, 0.8333, 0.5495], ["C", 0.1667, 1.0, 0.5495], ["C", 0.3333, 0.3333, 0.5495], ["C", 0.5, 0.6667, 0.5495], ["C", 0.5, 0.1667, 0.5495], ["C", 0.6667, 0.5, 0.5495], ["C", 0.8333, 0.8333, 0.5495], ["C", 0.6667, 1.0, 0.5495], ["C", 0.8333, 0.3333, 0.5495], ["C", 0.0, 0.6667, 0.5495], ["C", 0.0, 0.1667, 0.5495], ["Si", 0.1667, 0.5, 0.5066], ["Si", 0.3333, 0.8333, 0.5066], ["Si", 0.1667, 1.0, 0.5066], ["Si", 0.3333, 0.3333, 0.5066], ["Si", 0.5, 0.6667, 0.5066], ["Si", 0.5, 0.1667, 0.5066], ["Si", 0.6667, 0.5, 0.5066], ["Si", 0.8333, 0.8333, 0.5066], ["Si", 0.6667, 1.0, 0.5066], ["Si", 0.8333, 0.3333, 0.5066], ["Si", 0.0, 0.6667, 0.5066], ["Si", 0.0, 0.1667, 0.5066], ["C", 0.1667, 0.6667, 0.4924], ["C", 0.3333, 0.0, 0.4924], ["C", 0.1667, 0.1667, 0.4924], ["C", 0.3333, 0.5, 0.4924], ["C", 0.5, 0.8333, 0.4924], ["C", 0.5, 0.3333, 0.4924], ["C", 0.6667, 0.6667, 0.4924], ["C", 0.8333, 0.0, 0.4924], ["C", 0.6667, 0.1667, 0.4924], ["C", 0.8333, 0.5, 0.4924], ["C", 0.0, 0.8333, 0.4924], ["C", 0.0, 0.3333, 0.4924], ["Si", 0.1667, 0.6667, 0.4496], ["Si", 0.3333, 0.0, 0.4496], ["Si", 0.1667, 0.1667, 0.4496], ["Si", 0.3333, 0.5, 0.4496], ["Si", 0.5, 0.8333, 0.4496], ["Si", 0.5, 0.3333, 0.4496], ["Si", 0.6667, 0.6667, 0.4496], ["Si", 0.8333, 0.0, 0.4496], ["Si", 0.6667, 0.1667, 0.4496], ["Si", 0.8333, 0.5, 0.4496], ["Si", 0.0, 0.8333, 0.4496], ["Si", 0.0, 0.3333, 0.4496], ["C", 1.0, 0.5, 0.4355], ["C", 0.1667, 0.8333, 0.4355], ["C", 0.0, 0.0, 0.4355], ["C", 0.1667, 0.3333, 0.4355], ["C", 0.3333, 0.6667, 0.4355], ["C", 0.3333, 0.1667, 0.4355], ["C", 0.5, 0.5, 0.4355], ["C", 0.6667, 0.8333, 0.4355], ["C", 0.5, 1.0, 0.4355], ["C", 0.6667, 0.3333, 0.4355], ["C", 0.8333, 0.6667, 0.4355], ["C", 0.8333, 0.1667, 0.4355], ["Si", 1.0, 0.5, 0.3926], ["Si", 0.1667, 0.8333, 0.3926], ["Si", 0.0, 0.0, 0.3926], ["Si", 0.1667, 0.3333, 0.3926], ["Si", 0.3333, 0.6667, 0.3926], ["Si", 0.3333, 0.1667, 0.3926], ["Si", 0.5, 0.5, 0.3926], ["Si", 0.6667, 0.8333, 0.3926], ["Si", 0.5, 1.0, 0.3926], ["Si", 0.6667, 0.3333, 0.3926], ["Si", 0.8333, 0.6667, 0.3926], ["Si", 0.8333, 0.1667, 0.3926], ["C", 0.1667, 0.6667, 0.3783], ["C", 0.3333, 0.0, 0.3783], ["C", 0.1667, 0.1667, 0.3783], ["C", 0.3333, 0.5, 0.3783], ["C", 0.5, 0.8333, 0.3783], ["C", 0.5, 0.3333, 0.3783], ["C", 0.6667, 0.6667, 0.3783], ["C", 0.8333, 0.0, 0.3783], ["C", 0.6667, 0.1667, 0.3783], ["C", 0.8333, 0.5, 0.3783], ["C", 0.0, 0.8333, 0.3783], ["C", 0.0, 0.3333, 0.3783], ["H", 0.1667, 0.6667, 0.3541], ["H", 0.3333, 0.0, 0.3541], ["H", 0.1667, 0.1667, 0.3541], ["H", 0.3333, 0.5, 0.3541], ["H", 0.5, 0.8333, 0.3541], ["H", 0.5, 0.3333, 0.3541], ["H", 0.6667, 0.6667, 0.3541], ["H", 0.8333, 0.0, 0.3541], ["H", 0.6667, 0.1667, 0.3541], ["H", 0.8333, 0.5, 0.3541], ["H", 0.0, 0.8333, 0.3541], ["H", 0.0, 0.3333, 0.3541], ["Si", 0.9966, 0.5056, 0.998], ["Si", 0.1675, 0.833, 0.9988], ["Si", 0.9944, 0.0005, 0.9985], ["Si", 0.1668, 0.332, 0.9984], ["Si", 0.3296, 0.6665, 0.9982], ["Si", 0.3313, 0.1643, 0.0009], ["Si", 0.4946, 0.4966, 0.0017], ["Si", 0.6647, 0.8317, 0.0005], ["Si", 0.4995, 0.0025, 0.0015], ["Si", 0.6685, 0.3338, 0.9996], ["Si", 0.8245, 0.6625, 0.9999], ["Si", 0.8296, 0.1652, 0.001], ["C", 0.1647, 0.6667, 0.0135], ["C", 0.3302, 0.9983, 0.0147], ["C", 0.1638, 0.1647, 0.0139], ["C", 0.3299, 0.5005, 0.014], ["C", 0.4978, 0.8324, 0.0133], ["C", 0.4994, 0.3318, 0.0142], ["C", 0.6617, 0.6651, 0.0149], ["C", 0.8297, 0.9986, 0.0149], ["C", 0.666, 0.1683, 0.0154], ["C", 0.8313, 0.5008, 0.0143], ["C", 0.9971, 0.8317, 0.0118], ["C", 0.9993, 0.3361, 0.0118], ["Si", 0.1662, 0.6664, 0.0565], ["Si", 0.3323, 0.9994, 0.0573], ["Si", 0.1658, 0.1662, 0.0567], ["Si", 0.3323, 0.5002, 0.0568], ["Si", 0.4995, 0.8327, 0.0567], ["Si", 0.5001, 0.333, 0.0571], ["Si", 0.6659, 0.6665, 0.0575], ["Si", 0.8328, 0.9998, 0.0572], ["Si", 0.6667, 0.1672, 0.0575], ["Si", 0.8334, 0.5002, 0.0569], ["Si", 0.9998, 0.8331, 0.0561], ["Si", 0.0004, 0.3345, 0.0561], ["C", 0.1667, 0.5, 0.0712], ["C", 0.3333, 0.8333, 0.0712], ["C", 0.1667, 1.0, 0.0712], ["C", 0.3333, 0.3333, 0.0712], ["C", 0.5, 0.6667, 0.0712], ["C", 0.5, 0.1667, 0.0712], ["C", 0.6667, 0.5, 0.0712], ["C", 0.8333, 0.8333, 0.0712], ["C", 0.6667, 1.0, 0.0712], ["C", 0.8333, 0.3333, 0.0712], ["C", 0.0, 0.6667, 0.0712], ["C", 0.0, 0.1667, 0.0712], ["Si", 0.1667, 0.5, 0.1141], ["Si", 0.3333, 0.8333, 0.1141], ["Si", 0.1667, 1.0, 0.1141], ["Si", 0.3333, 0.3333, 0.1141], ["Si", 0.5, 0.6667, 0.1141], ["Si", 0.5, 0.1667, 0.1141], ["Si", 0.6667, 0.5, 0.1141], ["Si", 0.8333, 0.8333, 0.1141], ["Si", 0.6667, 1.0, 0.1141], ["Si", 0.8333, 0.3333, 0.1141], ["Si", 0.0, 0.6667, 0.1141], ["Si", 0.0, 0.1667, 0.1141], ["C", 0.1667, 0.6667, 0.1283], ["C", 0.3333, 0.0, 0.1283], ["C", 0.1667, 0.1667, 0.1283], ["C", 0.3333, 0.5, 0.1283], ["C", 0.5, 0.8333, 0.1283], ["C", 0.5, 0.3333, 0.1283], ["C", 0.6667, 0.6667, 0.1283], ["C", 0.8333, 0.0, 0.1283], ["C", 0.6667, 0.1667, 0.1283], ["C", 0.8333, 0.5, 0.1283], ["C", 0.0, 0.8333, 0.1283], ["C", 0.0, 0.3333, 0.1283], ["Si", 0.1667, 0.6667, 0.1711], ["Si", 0.3333, 0.0, 0.1711], ["Si", 0.1667, 0.1667, 0.1711], ["Si", 0.3333, 0.5, 0.1711], ["Si", 0.5, 0.8333, 0.1711], ["Si", 0.5, 0.3333, 0.1711], ["Si", 0.6667, 0.6667, 0.1711], ["Si", 0.8333, 0.0, 0.1711], ["Si", 0.6667, 0.1667, 0.1711], ["Si", 0.8333, 0.5, 0.1711], ["Si", 0.0, 0.8333, 0.1711], ["Si", 0.0, 0.3333, 0.1711], ["C", 1.0, 0.5, 0.1852], ["C", 0.1667, 0.8333, 0.1852], ["C", 0.0, 0.0, 0.1852], ["C", 0.1667, 0.3333, 0.1852], ["C", 0.3333, 0.6667, 0.1852], ["C", 0.3333, 0.1667, 0.1852], ["C", 0.5, 0.5, 0.1852], ["C", 0.6667, 0.8333, 0.1852], ["C", 0.5, 1.0, 0.1852], ["C", 0.6667, 0.3333, 0.1852], ["C", 0.8333, 0.6667, 0.1852], ["C", 0.8333, 0.1667, 0.1852], ["Si", 1.0, 0.5, 0.2281], ["Si", 0.1667, 0.8333, 0.2281], ["Si", 0.0, 0.0, 0.2281], ["Si", 0.1667, 0.3333, 0.2281], ["Si", 0.3333, 0.6667, 0.2281], ["Si", 0.3333, 0.1667, 0.2281], ["Si", 0.5, 0.5, 0.2281], ["Si", 0.6667, 0.8333, 0.2281], ["Si", 0.5, 1.0, 0.2281], ["Si", 0.6667, 0.3333, 0.2281], ["Si", 0.8333, 0.6667, 0.2281], ["Si", 0.8333, 0.1667, 0.2281], ["C", 0.1667, 0.6667, 0.2424], ["C", 0.3333, 0.0, 0.2424], ["C", 0.1667, 0.1667, 0.2424], ["C", 0.3333, 0.5, 0.2424], ["C", 0.5, 0.8333, 0.2424], ["C", 0.5, 0.3333, 0.2424], ["C", 0.6667, 0.6667, 0.2424], ["C", 0.8333, 0.0, 0.2424], ["C", 0.6667, 0.1667, 0.2424], ["C", 0.8333, 0.5, 0.2424], ["C", 0.0, 0.8333, 0.2424], ["C", 0.0, 0.3333, 0.2424], ["H", 0.1667, 0.6667, 0.2666], ["H", 0.3333, 0.0, 0.2666], ["H", 0.1667, 0.1667, 0.2666], ["H", 0.3333, 0.5, 0.2666], ["H", 0.5, 0.8333, 0.2666], ["H", 0.5, 0.3333, 0.2666], ["H", 0.6667, 0.6667, 0.2666], ["H", 0.8333, 0.0, 0.2666], ["H", 0.6667, 0.1667, 0.2666], ["H", 0.8333, 0.5, 0.2666], ["H", 0.0, 0.8333, 0.2666], ["H", 0.0, 0.3333, 0.2666], ["Al", 0.9155, 0.2119, 0.8039], ["Zr", 0.1289, 0.4252, 0.8685], ["O", 0.7928, 0.7602, 0.7953], ["O", 0.7526, 0.169, 0.7349], ["O", 0.51, 0.4835, 0.6578], ["O", 0.9695, 0.0018, 0.9624], ["O", 0.4883, 0.4879, 0.964], ["O", 0.6549, 0.8193, 0.6572], ["O", 0.1883, 0.3291, 0.9621], ["O", 0.142, 0.6894, 0.7047], ["O", 0.3375, 0.1666, 0.9633], ["Al", 0.6623, 0.167, 0.9416], ["O", 0.3275, 0.733, 0.7756], ["Zr", 0.7448, 0.3841, 0.8669], ["O", 0.2391, 0.1295, 0.7147], ["O", 0.6738, 0.8221, 0.9623], ["Zr", 0.9764, 0.8529, 0.8263], ["O", 0.8169, 0.1725, 0.6599], ["O", 0.9893, 0.4071, 0.7202], ["O", 0.1973, 0.0105, 0.9153], ["O", 0.3986, 0.0838, 0.8639], ["O", 0.7853, 0.6403, 0.9632], ["Al", 0.5913, 0.0952, 0.8317], ["O", 0.8615, 0.5553, 0.7101], ["O", 0.4415, 0.9316, 0.8189], ["Zr", 0.4308, 0.284, 0.7598], ["O", 0.7045, 0.0419, 0.9175], ["Al", 0.0062, 0.876, 0.9085], ["Zr", 0.8231, 0.3878, 0.7455], ["O", 0.7972, 0.3888, 0.909], ["Zr", 0.9998, 0.5513, 0.8115], ["Zr", 0.4828, 0.8159, 0.6856], ["Al", 0.2018, 0.2194, 0.811], ["O", 0.0126, 0.5196, 0.6583], ["O", 0.9734, 0.6974, 0.918], ["Zr", 0.7988, 0.0401, 0.8757], ["O", 0.1225, 0.0255, 0.8072], ["O", 0.9348, 0.4167, 0.8507], ["Al", 0.1123, 0.1686, 0.7353], ["Zr", 0.6441, 0.5492, 0.8051], ["O", 0.4548, 0.3961, 0.7128], ["O", 0.5018, 0.0231, 0.965], ["O", 0.8934, 0.0739, 0.7789], ["O", 0.8651, 0.9252, 0.9087], ["O", 0.3587, 0.8646, 0.9145], ["O", 0.6426, 0.882, 0.7673], ["Al", 0.483, 0.7213, 0.7762], ["O", 0.6043, 0.265, 0.8264], ["O", 0.9741, 0.9848, 0.6575], ["O", 0.3812, 0.6312, 0.7116], ["O", 0.9898, 0.5352, 0.9612], ["Zr", 0.4056, 0.7292, 0.8424], ["O", 0.1954, 0.3505, 0.6587], ["Al", 0.8007, 0.5221, 0.9342], ["O", 0.1546, 0.8313, 0.6576], ["Zr", 0.238, 0.9475, 0.7013], ["Zr", 0.8359, 0.8727, 0.6908], ["O", 0.5223, 0.9951, 0.6557], ["O", 0.6538, 0.4349, 0.77], ["O", 0.187, 0.5971, 0.8358], ["Zr", 0.291, 0.8954, 0.7848], ["O", 0.9352, 0.0311, 0.7241], ["O", 0.1811, 0.5827, 0.9074], ["O", 0.6725, 0.6684, 0.7077], ["Al", 0.9972, 0.6678, 0.6777], ["O", 0.1909, 0.8401, 0.9611], ["O", 0.1101, 0.774, 0.8105], ["O", 0.2607, 0.2108, 0.8507], ["O", 0.4997, 0.6532, 0.9153], ["O", 0.5665, 0.4423, 0.8581], ["O", 0.9649, 0.5932, 0.7656], ["O", 0.4188, 0.1049, 0.7697], ["O", 0.6893, 0.3353, 0.9624], ["O", 0.3613, 0.5379, 0.865], ["O", 0.5101, 0.1403, 0.9185], ["O", 0.3274, 0.6689, 0.6563], ["Al", 0.366, 0.7003, 0.9224], ["O", 0.8357, 0.6543, 0.6575], ["Al", 0.489, 0.5007, 0.8905], ["O", 0.8302, 0.5753, 0.8291], ["O", 0.8072, 0.1457, 0.9641], ["Al", 0.2345, 0.0716, 0.8769], ["Al", 0.4457, 0.2642, 0.8416], ["O", 0.4371, 0.9668, 0.7062], ["Al", 0.7496, 0.9114, 0.803], ["O", 0.895, 0.3509, 0.7877], ["Al", 0.2928, 0.2858, 0.6861], ["Al", 0.8152, 0.9928, 0.9426], ["Al", 0.4974, 0.0163, 0.8904], ["Al", 0.4997, 0.5735, 0.7248], ["O", 0.6643, 0.5516, 0.9133], ["O", 0.7441, 0.0791, 0.8212], ["O", 0.0878, 0.2923, 0.8213], ["Zr", 0.6602, 0.4744, 0.6885], ["O", 0.997, 0.8173, 0.7036], ["O", 0.4956, 0.5704, 0.7639], ["O", 0.2158, 0.2353, 0.7683], ["O", 0.6701, 0.1543, 0.8693], ["O", 0.6656, 0.3226, 0.6578], ["Zr", 0.6638, 0.1475, 0.6914], ["Al", 0.3329, 0.3204, 0.9455], ["Al", 0.3433, 0.009, 0.9396], ["O", 0.0607, 0.9088, 0.8686], ["O", 0.8299, 0.9191, 0.841], ["Al", 0.0238, 0.7047, 0.7337], ["O", 0.3201, 0.6702, 0.9614], ["O", 0.3566, 0.3395, 0.9074], ["Zr", 0.1546, 0.4917, 0.694], ["O", 0.1762, 0.8745, 0.7454], ["O", 0.5465, 0.7171, 0.8143], ["O", 0.3255, 0.1685, 0.6601], ["O", 0.6801, 0.9411, 0.7064], ["O", 0.9841, 0.2204, 0.8804], ["Al", 0.7796, 0.0232, 0.7445], ["O", 0.5346, 0.8834, 0.8705], ["Al", 0.1121, 0.6706, 0.935], ["O", 0.4151, 0.3386, 0.8057], ["O", 0.1813, 0.327, 0.7123], ["O", 0.6357, 0.3007, 0.7148], ["Al", 0.626, 0.6462, 0.9423]]}, "structure_after_r2scan": {"lattice_angstrom": [[9.228, 5.328, 0.0], [-9.228, 5.328, 0.0], [0.0, 0.0, 44.151]], "sites_fractional": [["Si", 0.0025, 0.5019, 0.621], ["Si", 0.1668, 0.8353, 0.6198], ["Si", 0.9961, 0.9989, 0.6209], ["Si", 0.1723, 0.3362, 0.6215], ["Si", 0.3323, 0.6669, 0.6193], ["Si", 0.3327, 0.1668, 0.6225], ["Si", 0.5023, 0.4981, 0.621], ["Si", 0.6654, 0.8317, 0.62], ["Si", 0.5046, 0.0002, 0.6188], ["Si", 0.6661, 0.3301, 0.6201], ["Si", 0.8338, 0.6652, 0.6194], ["Si", 0.8316, 0.1679, 0.6229], ["C", 0.1662, 0.668, 0.6059], ["C", 0.3352, 0.0016, 0.6075], ["C", 0.1662, 0.166, 0.6076], ["C", 0.3364, 0.5013, 0.6064], ["C", 0.4999, 0.8318, 0.6055], ["C", 0.4993, 0.3307, 0.6067], ["C", 0.6677, 0.6659, 0.6065], ["C", 0.8314, 0.0014, 0.607], ["C", 0.6688, 0.1676, 0.6058], ["C", 0.8338, 0.4981, 0.6066], ["C", 0.9994, 0.8338, 0.6061], ["C", 0.0021, 0.3338, 0.6085], ["Si", 0.1663, 0.6667, 0.5634], ["Si", 0.3336, 0.0007, 0.564], ["Si", 0.1666, 0.1666, 0.5643], ["Si", 0.3341, 0.5001, 0.5638], ["Si", 0.5, 0.8328, 0.5632], ["Si", 0.4994, 0.3323, 0.5639], ["Si", 0.6667, 0.6664, 0.5637], ["Si", 0.8328, 0.0007, 0.5641], ["Si", 0.6674, 0.167, 0.5634], ["Si", 0.8334, 0.4994, 0.5637], ["Si", 0.9996, 0.8334, 0.5635], ["Si", 0.0002, 0.3331, 0.5645], ["C", 0.1667, 0.5, 0.5495], ["C", 0.3333, 0.8333, 0.5495], ["C", 0.1667, 1.0, 0.5495], ["C", 0.3333, 0.3333, 0.5495], ["C", 0.5, 0.6667, 0.5495], ["C", 0.5, 0.1667, 0.5495], ["C", 0.6667, 0.5, 0.5495], ["C", 0.8333, 0.8333, 0.5495], ["C", 0.6667, 1.0, 0.5495], ["C", 0.8333, 0.3333, 0.5495], ["C", 0.0, 0.6667, 0.5495], ["C", 0.0, 0.1667, 0.5495], ["Si", 0.1667, 0.5, 0.5066], ["Si", 0.3333, 0.8333, 0.5066], ["Si", 0.1667, 1.0, 0.5066], ["Si", 0.3333, 0.3333, 0.5066], ["Si", 0.5, 0.6667, 0.5066], ["Si", 0.5, 0.1667, 0.5066], ["Si", 0.6667, 0.5, 0.5066], ["Si", 0.8333, 0.8333, 0.5066], ["Si", 0.6667, 1.0, 0.5066], ["Si", 0.8333, 0.3333, 0.5066], ["Si", 0.0, 0.6667, 0.5066], ["Si", 0.0, 0.1667, 0.5066], ["C", 0.1667, 0.6667, 0.4924], ["C", 0.3333, 0.0, 0.4924], ["C", 0.1667, 0.1667, 0.4924], ["C", 0.3333, 0.5, 0.4924], ["C", 0.5, 0.8333, 0.4924], ["C", 0.5, 0.3333, 0.4924], ["C", 0.6667, 0.6667, 0.4924], ["C", 0.8333, 0.0, 0.4924], ["C", 0.6667, 0.1667, 0.4924], ["C", 0.8333, 0.5, 0.4924], ["C", 0.0, 0.8333, 0.4924], ["C", 0.0, 0.3333, 0.4924], ["Si", 0.1667, 0.6667, 0.4496], ["Si", 0.3333, 0.0, 0.4496], ["Si", 0.1667, 0.1667, 0.4496], ["Si", 0.3333, 0.5, 0.4496], ["Si", 0.5, 0.8333, 0.4496], ["Si", 0.5, 0.3333, 0.4496], ["Si", 0.6667, 0.6667, 0.4496], ["Si", 0.8333, 0.0, 0.4496], ["Si", 0.6667, 0.1667, 0.4496], ["Si", 0.8333, 0.5, 0.4496], ["Si", 0.0, 0.8333, 0.4496], ["Si", 0.0, 0.3333, 0.4496], ["C", 1.0, 0.5, 0.4355], ["C", 0.1667, 0.8333, 0.4355], ["C", 0.0, 0.0, 0.4355], ["C", 0.1667, 0.3333, 0.4355], ["C", 0.3333, 0.6667, 0.4355], ["C", 0.3333, 0.1667, 0.4355], ["C", 0.5, 0.5, 0.4355], ["C", 0.6667, 0.8333, 0.4355], ["C", 0.5, 1.0, 0.4355], ["C", 0.6667, 0.3333, 0.4355], ["C", 0.8333, 0.6667, 0.4355], ["C", 0.8333, 0.1667, 0.4355], ["Si", 1.0, 0.5, 0.3926], ["Si", 0.1667, 0.8333, 0.3926], ["Si", 0.0, 0.0, 0.3926], ["Si", 0.1667, 0.3333, 0.3926], ["Si", 0.3333, 0.6667, 0.3926], ["Si", 0.3333, 0.1667, 0.3926], ["Si", 0.5, 0.5, 0.3926], ["Si", 0.6667, 0.8333, 0.3926], ["Si", 0.5, 1.0, 0.3926], ["Si", 0.6667, 0.3333, 0.3926], ["Si", 0.8333, 0.6667, 0.3926], ["Si", 0.8333, 0.1667, 0.3926], ["C", 0.1667, 0.6667, 0.3783], ["C", 0.3333, 0.0, 0.3783], ["C", 0.1667, 0.1667, 0.3783], ["C", 0.3333, 0.5, 0.3783], ["C", 0.5, 0.8333, 0.3783], ["C", 0.5, 0.3333, 0.3783], ["C", 0.6667, 0.6667, 0.3783], ["C", 0.8333, 0.0, 0.3783], ["C", 0.6667, 0.1667, 0.3783], ["C", 0.8333, 0.5, 0.3783], ["C", 0.0, 0.8333, 0.3783], ["C", 0.0, 0.3333, 0.3783], ["H", 0.1667, 0.6667, 0.3541], ["H", 0.3333, 0.0, 0.3541], ["H", 0.1667, 0.1667, 0.3541], ["H", 0.3333, 0.5, 0.3541], ["H", 0.5, 0.8333, 0.3541], ["H", 0.5, 0.3333, 0.3541], ["H", 0.6667, 0.6667, 0.3541], ["H", 0.8333, 0.0, 0.3541], ["H", 0.6667, 0.1667, 0.3541], ["H", 0.8333, 0.5, 0.3541], ["H", 0.0, 0.8333, 0.3541], ["H", 0.0, 0.3333, 0.3541], ["Si", 0.998, 0.5069, 0.9985], ["Si", 0.1708, 0.8349, 0.9989], ["Si", 0.9966, 0.0017, 0.9987], ["Si", 0.169, 0.3328, 0.9986], ["Si", 0.3309, 0.6657, 0.9991], ["Si", 0.3328, 0.165, 0.0007], ["Si", 0.4967, 0.4975, 0.0021], ["Si", 0.6674, 0.8331, 0.0005], ["Si", 0.5019, 0.0044, 0.0015], ["Si", 0.6703, 0.3349, 0.0003], ["Si", 0.8274, 0.664, 0.0006], ["Si", 0.8314, 0.1659, 0.0009], ["C", 0.1664, 0.6677, 0.0138], ["C", 0.3326, 0.9998, 0.0146], ["C", 0.1655, 0.1652, 0.014], ["C", 0.3317, 0.5006, 0.0145], ["C", 0.4998, 0.8336, 0.0131], ["C", 0.5006, 0.3322, 0.0143], ["C", 0.6636, 0.6663, 0.015], ["C", 0.8317, 0.9999, 0.0149], ["C", 0.6682, 0.1689, 0.0155], ["C", 0.8329, 0.5017, 0.0148], ["C", 0.9998, 0.8333, 0.0119], ["C", 0.0008, 0.3368, 0.0116], ["Si", 0.1663, 0.6666, 0.0566], ["Si", 0.3326, 0.9997, 0.0572], ["Si", 0.1662, 0.1661, 0.0566], ["Si", 0.3326, 0.5001, 0.0569], ["Si", 0.5, 0.8331, 0.0566], ["Si", 0.5001, 0.3328, 0.0571], ["Si", 0.6659, 0.6667, 0.0575], ["Si", 0.8329, 0.9998, 0.0572], ["Si", 0.667, 0.1672, 0.0575], ["Si", 0.8335, 0.5002, 0.0571], ["Si", 0.0004, 0.8334, 0.0561], ["Si", 0.0005, 0.3344, 0.056], ["C", 0.1667, 0.5, 0.0712], ["C", 0.3333, 0.8333, 0.0712], ["C", 0.1667, 1.0, 0.0712], ["C", 0.3333, 0.3333, 0.0712], ["C", 0.5, 0.6667, 0.0712], ["C", 0.5, 0.1667, 0.0712], ["C", 0.6667, 0.5, 0.0712], ["C", 0.8333, 0.8333, 0.0712], ["C", 0.6667, 1.0, 0.0712], ["C", 0.8333, 0.3333, 0.0712], ["C", 0.0, 0.6667, 0.0712], ["C", 0.0, 0.1667, 0.0712], ["Si", 0.1667, 0.5, 0.1141], ["Si", 0.3333, 0.8333, 0.1141], ["Si", 0.1667, 1.0, 0.1141], ["Si", 0.3333, 0.3333, 0.1141], ["Si", 0.5, 0.6667, 0.1141], ["Si", 0.5, 0.1667, 0.1141], ["Si", 0.6667, 0.5, 0.1141], ["Si", 0.8333, 0.8333, 0.1141], ["Si", 0.6667, 1.0, 0.1141], ["Si", 0.8333, 0.3333, 0.1141], ["Si", 0.0, 0.6667, 0.1141], ["Si", 0.0, 0.1667, 0.1141], ["C", 0.1667, 0.6667, 0.1283], ["C", 0.3333, 0.0, 0.1283], ["C", 0.1667, 0.1667, 0.1283], ["C", 0.3333, 0.5, 0.1283], ["C", 0.5, 0.8333, 0.1283], ["C", 0.5, 0.3333, 0.1283], ["C", 0.6667, 0.6667, 0.1283], ["C", 0.8333, 0.0, 0.1283], ["C", 0.6667, 0.1667, 0.1283], ["C", 0.8333, 0.5, 0.1283], ["C", 0.0, 0.8333, 0.1283], ["C", 0.0, 0.3333, 0.1283], ["Si", 0.1667, 0.6667, 0.1711], ["Si", 0.3333, 0.0, 0.1711], ["Si", 0.1667, 0.1667, 0.1711], ["Si", 0.3333, 0.5, 0.1711], ["Si", 0.5, 0.8333, 0.1711], ["Si", 0.5, 0.3333, 0.1711], ["Si", 0.6667, 0.6667, 0.1711], ["Si", 0.8333, 0.0, 0.1711], ["Si", 0.6667, 0.1667, 0.1711], ["Si", 0.8333, 0.5, 0.1711], ["Si", 0.0, 0.8333, 0.1711], ["Si", 0.0, 0.3333, 0.1711], ["C", 1.0, 0.5, 0.1852], ["C", 0.1667, 0.8333, 0.1852], ["C", 0.0, 0.0, 0.1852], ["C", 0.1667, 0.3333, 0.1852], ["C", 0.3333, 0.6667, 0.1852], ["C", 0.3333, 0.1667, 0.1852], ["C", 0.5, 0.5, 0.1852], ["C", 0.6667, 0.8333, 0.1852], ["C", 0.5, 1.0, 0.1852], ["C", 0.6667, 0.3333, 0.1852], ["C", 0.8333, 0.6667, 0.1852], ["C", 0.8333, 0.1667, 0.1852], ["Si", 1.0, 0.5, 0.2281], ["Si", 0.1667, 0.8333, 0.2281], ["Si", 0.0, 0.0, 0.2281], ["Si", 0.1667, 0.3333, 0.2281], ["Si", 0.3333, 0.6667, 0.2281], ["Si", 0.3333, 0.1667, 0.2281], ["Si", 0.5, 0.5, 0.2281], ["Si", 0.6667, 0.8333, 0.2281], ["Si", 0.5, 1.0, 0.2281], ["Si", 0.6667, 0.3333, 0.2281], ["Si", 0.8333, 0.6667, 0.2281], ["Si", 0.8333, 0.1667, 0.2281], ["C", 0.1667, 0.6667, 0.2424], ["C", 0.3333, 0.0, 0.2424], ["C", 0.1667, 0.1667, 0.2424], ["C", 0.3333, 0.5, 0.2424], ["C", 0.5, 0.8333, 0.2424], ["C", 0.5, 0.3333, 0.2424], ["C", 0.6667, 0.6667, 0.2424], ["C", 0.8333, 0.0, 0.2424], ["C", 0.6667, 0.1667, 0.2424], ["C", 0.8333, 0.5, 0.2424], ["C", 0.0, 0.8333, 0.2424], ["C", 0.0, 0.3333, 0.2424], ["H", 0.1667, 0.6667, 0.2666], ["H", 0.3333, 0.0, 0.2666], ["H", 0.1667, 0.1667, 0.2666], ["H", 0.3333, 0.5, 0.2666], ["H", 0.5, 0.8333, 0.2666], ["H", 0.5, 0.3333, 0.2666], ["H", 0.6667, 0.6667, 0.2666], ["H", 0.8333, 0.0, 0.2666], ["H", 0.6667, 0.1667, 0.2666], ["H", 0.8333, 0.5, 0.2666], ["H", 0.0, 0.8333, 0.2666], ["H", 0.0, 0.3333, 0.2666], ["Al", 0.9261, 0.2319, 0.805], ["Zr", 0.1335, 0.4414, 0.8695], ["O", 0.8059, 0.7921, 0.7912], ["O", 0.7611, 0.1818, 0.7328], ["O", 0.5106, 0.4845, 0.6577], ["O", 0.974, 0.005, 0.9625], ["O", 0.4919, 0.4899, 0.9644], ["O", 0.6564, 0.8247, 0.6573], ["O", 0.1929, 0.3299, 0.9625], ["O", 0.1481, 0.6982, 0.704], ["O", 0.3392, 0.1665, 0.9628], ["Al", 0.6712, 0.1764, 0.942], ["O", 0.3342, 0.7383, 0.7699], ["Zr", 0.7445, 0.3772, 0.8696], ["O", 0.245, 0.1372, 0.715], ["O", 0.6799, 0.8237, 0.9623], ["Zr", 0.9825, 0.8584, 0.8236], ["O", 0.8169, 0.1735, 0.6599], ["O", 0.0025, 0.4231, 0.7219], ["O", 0.2154, 0.0051, 0.912], ["O", 0.4117, 0.0249, 0.8638], ["O", 0.7903, 0.6419, 0.964], ["Al", 0.5767, 0.0827, 0.8362], ["O", 0.8661, 0.5597, 0.7094], ["O", 0.4601, 0.9228, 0.8147], ["Zr", 0.4417, 0.2932, 0.7581], ["O", 0.7056, 0.0389, 0.9171], ["Al", 0.0205, 0.882, 0.9062], ["Zr", 0.8304, 0.4, 0.7452], ["O", 0.8064, 0.388, 0.9112], ["Zr", 0.0085, 0.5689, 0.8111], ["Zr", 0.4859, 0.823, 0.6852], ["Al", 0.2091, 0.2253, 0.8098], ["O", 0.0136, 0.5214, 0.6584], ["O", 0.982, 0.7031, 0.9182], ["Zr", 0.8136, 0.0483, 0.8743], ["O", 0.1169, 0.035, 0.8047], ["O", 0.9397, 0.4389, 0.8515], ["Al", 0.1175, 0.1753, 0.7358], ["Zr", 0.659, 0.5837, 0.7993], ["O", 0.4578, 0.4039, 0.7125], ["O", 0.508, 0.0308, 0.9651], ["O", 0.9056, 0.1014, 0.7778], ["O", 0.883, 0.9379, 0.9076], ["O", 0.3815, 0.8618, 0.9167], ["O", 0.652, 0.9063, 0.7691], ["Al", 0.4949, 0.7403, 0.7757], ["O", 0.5997, 0.2585, 0.8298], ["O", 0.9776, 0.9887, 0.6576], ["O", 0.3844, 0.636, 0.7104], ["O", 0.9906, 0.5398, 0.9617], ["Zr", 0.4173, 0.7333, 0.8429], ["O", 0.1964, 0.3514, 0.6586], ["Al", 0.8114, 0.5266, 0.9354], ["O", 0.154, 0.8336, 0.6571], ["Zr", 0.2427, 0.9566, 0.6994], ["Zr", 0.8395, 0.8794, 0.6908], ["O", 0.5219, 0.998, 0.6556], ["O", 0.6617, 0.4474, 0.7679], ["O", 0.197, 0.61, 0.836], ["Zr", 0.3077, 0.9017, 0.7822], ["O", 0.9398, 0.0371, 0.7243], ["O", 0.1848, 0.586, 0.9087], ["O", 0.6786, 0.6733, 0.7064], ["Al", 0.0001, 0.6713, 0.6774], ["O", 0.1987, 0.8432, 0.9612], ["O", 0.1307, 0.7918, 0.8089], ["O", 0.2901, 0.1917, 0.8475], ["O", 0.5093, 0.6557, 0.9161], ["O", 0.5822, 0.459, 0.8596], ["O", 0.9712, 0.6076, 0.7649], ["O", 0.4302, 0.1184, 0.7708], ["O", 0.6932, 0.338, 0.9633], ["O", 0.3653, 0.5432, 0.8663], ["O", 0.5206, 0.142, 0.9175], ["O", 0.329, 0.6728, 0.6563], ["Al", 0.3706, 0.6931, 0.9243], ["O", 0.8383, 0.6564, 0.6573], ["Al", 0.4991, 0.5066, 0.8914], ["O", 0.8432, 0.6065, 0.8236], ["O", 0.8103, 0.1466, 0.9637], ["Al", 0.2607, 0.0439, 0.8722], ["Al", 0.4693, 0.3069, 0.8374], ["O", 0.442, 0.9771, 0.7061], ["Al", 0.7724, 0.9446, 0.8021], ["O", 0.9045, 0.3685, 0.7883], ["Al", 0.294, 0.2899, 0.6858], ["Al", 0.8216, 0.9944, 0.9421], ["Al", 0.5252, 0.0057, 0.8941], ["Al", 0.5053, 0.5829, 0.723], ["O", 0.673, 0.5519, 0.9145], ["O", 0.7572, 0.0954, 0.823], ["O", 0.0996, 0.3006, 0.8222], ["Zr", 0.6638, 0.4794, 0.6878], ["O", 0.0005, 0.8237, 0.7034], ["O", 0.5196, 0.5983, 0.7616], ["O", 0.2296, 0.2488, 0.7678], ["O", 0.6884, 0.1619, 0.871], ["O", 0.6664, 0.3241, 0.6578], ["Zr", 0.6632, 0.1557, 0.6907], ["Al", 0.3366, 0.3225, 0.9454], ["Al", 0.3546, 0.0125, 0.939], ["O", 0.0716, 0.9035, 0.8661], ["O", 0.8425, 0.9293, 0.8397], ["Al", 0.0337, 0.7168, 0.7332], ["O", 0.3184, 0.6626, 0.9624], ["O", 0.3642, 0.3478, 0.9077], ["Zr", 0.1596, 0.4976, 0.6938], ["O", 0.1874, 0.8871, 0.744], ["O", 0.5413, 0.7047, 0.8132], ["O", 0.3247, 0.1677, 0.6603], ["O", 0.6809, 0.9416, 0.7075], ["O", 0.9935, 0.2362, 0.88], ["Al", 0.7863, 0.037, 0.7439], ["O", 0.5665, 0.89, 0.8687], ["Al", 0.1179, 0.6749, 0.9362], ["O", 0.4316, 0.3695, 0.8036], ["O", 0.1832, 0.3312, 0.7122], ["O", 0.635, 0.3077, 0.7151], ["Al", 0.6337, 0.6462, 0.9433]]}, "definitions": "The barrier for holes is the channel's valence edge less the insulator's, and that for electrons is the insulator's conduction edge less the channel's. By our own rule, the glass's valence edge passes over one filled level for every 20 anions, which in oxides usually puts it 0.2 to 0.7 eV under the highest, and with nitrogen can put it further. Its conduction edge passes over up to as many empty levels that are spread over fewer than ten atoms.", "run_times": ["r²SCAN and HSE06 on the channel's crystal (8 atoms): 8 s on 16 vCPUs (Intel Xeon).", "melt, quench and vibrations of the glass with PET-MAD, 6 runs (108 atoms): 985 to 3,198 s each on 4 vCPUs (AMD EPYC, Intel Xeon).", "r²SCAN relaxation of the glass in the DFT code, 6 runs (108 atoms): 69 to 282 s each on 16 vCPUs (AMD EPYC, Intel Xeon).", "levels of the glass in the DFT code, once with HSE06 and twice with dielectric-dependent PBE0, 6 runs (108 atoms): 236 to 320 s each on 16 vCPUs (AMD EPYC).", "melt and quench of the insulator on the channel with PET-MAD, 10 runs (288 atoms): 1,378 to 4,915 s each on 16 vCPUs (AMD EPYC, Intel Xeon).", "r²SCAN relaxation of the stack in the DFT code, 10 runs (384 atoms): 168 to 424 s each on 16 vCPUs (AMD EPYC, Intel Xeon)."]}